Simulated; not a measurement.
{"formula": "MgGeP2", "space_group": "I-42d", "property": "point defect", "of": {"defect": "Ge on Mg's site"}, "method": {"name": "DD-RSH-CAM supercell at one k-point, with the atoms held where r²SCAN left them after a search in PBEsol, and corrected for its size", "program": "VASP 6.6.1, with our DFT code for the band gap and the permittivities, and pydefect 0.10.1 for the correction", "known_error": "This sort of defect wasn't checked systematically, but donors' levels deeper than 0.1 eV were 0.4 eV from measured ones on average, and anion vacancies' 0.2 eV."}, "notes": ["Charges from +2 to −2 were calculated, in a supercell of 48 atoms whose images lie 10.5 Å apart. There, at one mean-value k-point, away from Γ, VASP relaxed 17 defect structures with PBEsol, and then, with r²SCAN, the best at each charge that the defect held. A relaxation stops, often at its first step in the second functional, once it is predicted to gain under 4 meV more in the first or 8 meV in the second, and that gain is counted. One that runs out of steps may have up to 50 meV left. The size correction (after Kumagai and Oba) uses a static permittivity of 10.4 to 11.0 by axis.", "Only the nearest neighbours are listed, so longer bonds may be left out.", "The remaining notes are on the crystal's structure and ground state.", "The gap in r²SCAN is typically 20 to 30% too narrow, by our tests."], "structure": {"cell": {"a": 5.765, "c": 10.616}, "sites": [["Mg", "4a", 0, 0, 0], ["Ge", "4b", 0, 0, 0.5], ["P", "8d", 0.2804, 0.25, 0.125]], "relaxed_in": "r²SCAN", "starting_structure": "a calculated one from the Materials Project"}, "values": {"host_band_gap_eV": 2.23, "stable_charges": [2, 1, 0], "transition_levels": [{"charges": "+2/+1", "above_valence_band_eV": 1.2, "below_conduction_band_eV": 1.03}, {"charges": "+1/0", "above_valence_band_eV": 1.45, "below_conduction_band_eV": 0.78}]}, "ground_state": {"method": "r²SCAN", "program": "our DFT code", "energy_above_hull_meV_per_atom": 4, "magnetic_order": "none"}, "notes_on_the_results": {"notes": ["VASP then ran DD-RSH-CAM on five of the defect's structures and on the perfect cell, with the atoms held. Those are the states that were stable in r²SCAN or might become so, and the hybrid hasn't tested any other charge. The valence-band top is the perfect cell's highest level, moved by r²SCAN's step from its k-point to the true top, and the gap of 2.2 eV is DD-RSH-CAM's by our DFT code. DD-RSH-CAM's share of exact exchange falls from 100% at short range to 12% at long range, which is the inverse of the crystal's electronic permittivity, and is half way between at 0.4 Å.", "As the Fermi level rises through the gap, the defect's charge goes from +2 to +1, then 0. (+2/+1) lies 1.20 eV above the valence-band top and 1.03 eV below the conduction-band bottom. (+1/0) lies 1.45 eV above the valence-band top and 0.78 eV below the conduction-band bottom. No negative state was found to be stable in the gap (though the crossing (0/−1) lies only 0.16 eV inside the conduction band).", "Counting from the valence-band top, the study from r²SCAN's energies, in HSE06's gap of 2.1 eV, has (+2/+1) at 1.03 eV; (+1/0) at 1.31 eV. That puts (+2/+1) 1.08 eV and (+1/0) 0.80 eV below HSE06's conduction-band bottom.", "At a charge of +2, it has 4 P at 2.42 Å, where Mg had 4 P at 2.54 Å. At a charge of +1, with one unpaired electron and 61% of the atoms' spin on one Ge and two P, it has 4 P at 2.47 Å, where Mg had 4 P at 2.54 Å. At a charge of 0, it has 4 P at 2.47 to 2.52 Å, where Mg had 4 P at 2.54 Å, and lies 0.3 Å off the site."]}, "run_times": {"this_property": ["Our DFT code, r²SCAN DFPT permittivity and Born charges with their ground state (8 atoms, 5×5×5 k-mesh, further k-points of its own for the field's response): 41 s on 4 vCPUs (Intel Xeon 6975P-C).", "Our DFT code, RPA@r²SCAN dielectric matrix at one q-point with its ground state (8 atoms, 4 k-points, 736 empty bands, 150 eV screening cutoff): 8 s on 16 vCPUs (AMD EPYC).", "Our DFT code, DD-RSH-CAM single point (8 atoms, 75 k-points): 21 s on 16 vCPUs (Intel Xeon).", "Our DFT code, DD-RSH-CAM's screened stand-in single point with band energies (8 atoms, 75 k-points, bands at 2 k-points): 45 s on 16 vCPUs (AMD EPYC).", "Our DFT code, r²SCAN single point (8 atoms, 75 k-points): 6 s on 4 vCPUs (AMD EPYC).", "Our DFT code, HSE06 single point with band energies (8 atoms, 75 k-points, bands at 2 k-points): 31 s on 16 vCPUs (AMD EPYC).", "Our DFT code, r²SCAN single point with band energies (8 atoms, 5×5×5 k-mesh, bands at 4 k-points): 6 s on 4 vCPUs (AMD EPYC).", "Our DFT code, r²SCAN DFPT Γ-point phonons, permittivity and Born charges with their ground state (8 atoms, 5×5×5 k-mesh, further k-points of its own for the field's response): 55 s on 4 vCPUs (AMD EPYC 9R45).", "pydefect, finite-size charge corrections, 21 runs: 2 to 3 s each on 4 vCPUs, summing to 47 s.", "Its runs, timed or not, include those on the perfect crystal, and the semilocal search for the defect's structures."]}}